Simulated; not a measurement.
{"formula": "Y2Pd6Sb3", "space_group": "P-62m", "property": "electric field gradients and quadrupole couplings", "method": {"name": "r²SCAN", "program": "dft", "known_error": "In our tests on 74 crystals, 83 quadrupole couplings of various elements lay typically 10% from the measured ones, and within 25% four times in five, though small ones can be far off."}, "notes": ["Spin–orbit coupling is left out, which can move the gradients at and beside Sb. In our tests it moved some heavy elements' by next to nothing, and Bi's in Bi₂Se₃ by over half."], "caution": "Some of these results are doubtful; see the notes after them.", "values": {"sites": null}, "structure": {"cell": {"a": 7.664, "c": 4.448}, "sites": [["Y", "2c", "1/3", "2/3", 0], ["Pd", "3f", 0.206, 0, 0], ["Pd", "3g", 0.7108, 0, 0.5], ["Sb", "3g", 0.3785, 0, 0.5]], "relaxed_in": "r²SCAN", "starting_structure": "a guess, made by putting other elements into a known structure and scaling its cell"}, "ground_state": {"method": "r²SCAN", "program": "dft", "energy_above_hull_meV_per_atom": 148, "magnetic_order": "none"}, "notes_on_the_results": {"notes": ["The gradients are for atoms at rest. Vzz is the tensor's principal value of largest size, in 10²¹ V/m², and η its asymmetry. C_Q is the size of eQVzz/h, for ¹²¹Sb, which has spin 5/2 and Q = −543 mb (Stone, IAEA, INDC(NDS)-0833, 2021). A site's number counts its element's sites in the structure's order. None is given as a value, since a gradient at Sb didn't settle.", "The gradient at Sb didn't settle, since its Vzz of about −0.62 changes by 0.16 on a coarser mesh of k-points.", "Vzz at other sites: Y +3.02, Pd1 −2.00, Pd2 −1.91.", "At another element's site that isn't called unsure, a coarser mesh of k-points may change the gradient by up to a quarter, or by 0.04 × 10²¹ V/m² where it is small."]}, "run_times": {"this_property": ["r²SCAN single point with electric field gradients (11 atoms, 1,134 k-points): 18 s on 16 vCPUs (AMD EPYC).", "r²SCAN single point with electric field gradients (11 atoms, 539 k-points): 35 s on 4 vCPUs (AMD EPYC).", "Together these used 7.1 vCPU-minutes."]}}